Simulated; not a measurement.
{"formula": "LaAu3Al2", "space_group": "Cmcm", "property": "electric field gradients and quadrupole couplings", "method": {"name": "r²SCAN", "program": "dft", "known_error": "These runs use's own PAW data, which differ from the ground state's."}, "notes": ["The gradients are for atoms at rest. Vzz is the tensor's principal value of largest size. A coupling is the size of eQVzz/h, for the isotope's tabulated quadrupole moment Q (Stone, IAEA, INDC(NDS)-0833, 2021). A site's number counts its element's sites in the structure's order.", "Spin–orbit coupling is left out, which can move the gradients at and beside Au. In our tests it moved some heavy elements' by next to nothing, and Bi's in Bi₂Se₃ by over half."], "caution": "Some of these results are doubtful; see the notes after them.", "structure": {"cell": {"a": 10.43, "b": 8.604, "c": 5.475}, "sites": [["La", "4c", 0, 0.1905, 0.25], ["Au", "4c", 0, 0.5642, 0.25], ["Au", "8g", 0.1839, 0.7945, 0.25], ["Al", "8e", 0.2927, 0, 0]], "relaxed_in": "r²SCAN", "starting_structure": "a calculated one from the Open Quantum Materials Database"}, "values": {"sites": {"La": {"Vzz_1e21_V_per_m2": 3.87, "asymmetry": 0.91, "isotope": "139La", "quadrupole_coupling_size_MHz": 19.3, "highest_NQR_line_MHz": 3.76}, "Au1": {"Vzz_1e21_V_per_m2": -5.61, "asymmetry": 0.38, "Vzz_axis": "along a", "isotope": "197Au", "quadrupole_coupling_size_MHz": 74.2, "highest_NQR_line_MHz": 38.0}, "Au2": {"Vzz_1e21_V_per_m2": -23.4, "asymmetry": 0.45, "Vzz_axis": "at 34° to its shortest bond (to Al)", "isotope": "197Au", "quadrupole_coupling_size_MHz": 310, "highest_NQR_line_MHz": 160}, "Al": {"Vzz_1e21_V_per_m2": 1.58, "asymmetry": 0.62, "isotope": "27Al", "quadrupole_coupling_size_MHz": 5.61, "highest_NQR_line_MHz": 1.58}}}, "ground_state": {"method": "r²SCAN", "program": "dft", "energy_above_hull_meV_per_atom": 16, "magnetic_order": "none"}, "notes_on_the_results": {"notes": ["By Löwdin's projections in the DFT code, Au1's d orbitals hold 9.59 electrons, and dxy + dx²−y² − (dxz + dyz)/2 − dz² is +0.06, with z along the axis of Vzz; Au2's d orbitals hold 9.60 electrons, and dxy + dx²−y² − (dxz + dyz)/2 − dz² is +0.06, with z along the axis of Vzz. These counts move charge from anions to cations, so they compare only between sites with like neighbours, and to about 0.03 electron. A positive imbalance makes Vzz more positive, but uneven p orbitals, which aren't counted, often outweigh it.", "The gradient at Au1 and Au2 is less sure than the known error says. Those of linear gold(I) were 11 to 38% too small, and those of square-planar gold(III) up to 1.9 mm/s off, most of all where the measured one is near zero.", "At La and Al, a coarser mesh of k-points may change the gradient by up to a quarter, or by 0.04 × 10²¹ V/m² where it is small.", "Where the asymmetry is near 1, Vzz's sign and axis say little.", "The remaining notes are on the crystal's structure and ground state.", "The crystal lies 16 meV per atom above another structure of this formula, one built by analogy with a form of SrAu₃Al₂, in space group Pnma."]}, "run_times": {"this_property": ["r²SCAN single point with electric field gradients (12 atoms, 720 k-points): 71 s on 4 vCPUs (Intel Xeon).", "r²SCAN single point with electric field gradients on a coarser k-mesh as a check (12 atoms, 360 k-points): 47 s on 4 vCPUs (Intel Xeon).", "r²SCAN single point (12 atoms, 360 k-points): 14 s on 16 vCPUs (AMD EPYC).", "Together these used 12 vCPU-minutes."]}}